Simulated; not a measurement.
{"material": "amorphous SiO₂/largely crystalline HfO₂ with an oxide layer of 75% Y and 25% Lu", "family": "dipole layers between amorphous silica and largely crystalline hafnia", "design": {"dopant": "Y", "codopant": "Lu", "share": 25}, "added_cations_1e14_per_cm2": {"Lu": 1.81, "Y": 5.44}, "method": "Learned potentials made this structure. NEP89 quenched the two films, and PET-MAD relaxed them, and then, with every mass set to 25 u, melted the middle of the stack at 5000 K, held it at 3200 K for 4.5 ps, cooled it to 1400 K in 9 ps and then to 100 K, and relaxed it. r²SCAN at 500 eV (PAW, Γ point, dipole correction) then relaxed it for up to 12 steps, towards 0.12 eV/Å. Atoms tagged 0 stayed where the potentials put them, and those tagged 2 moved as one body. The undoped stacks' and crystalline oxides' values were calculated beforehand in the DFT code, with the same PAW files. A threshold shift is the vacuum step of a blank, which is the same stack with a layer of HfO₂, less this stack's.", "check_against_measurements": "This method missed its check: for six elements, differences between mean shifts were 0.32 V off, where 0.25 was allowed and predicting no change gives 0.44. That supports a large change's direction, and not its size. The other quantities are unchecked. No measured shift was compared for Lu. Measured with Y alone, in other stacks: −0.14 V for 0.1 nm of its oxide, and −0.22 V for 0.7 nm (Zheng et al., IEEE Transactions on Electron Devices, 2022).", "limits": "There is no silicon channel, gate metal or fixed charge, and the layer was put at the interface by hand. The potentials have no explicit long-range electrostatics. PET-MAD's energies favour large dipoles more than r²SCAN's do, so it probably exaggerates differences between layers. The slab's free faces can set its gap. The melt's height is fixed by an assumed volume for each oxide, which the added thickness mostly repeats.", "note": "This is one small glass. Its step scatters from glass to glass by 0.6 to 1.2 V, depending on the layer, so only the mean of many is a prediction. A state's shares are as the DFT code divides it among the atoms, and another division would give other shares.", "zero_of_the_shifts": "The blank only adds HfO₂ to HfO₂, which should shift nothing, yet its vacuum step lies 0.26 ± 0.05 V from that of the stack with no layer, for an unknown cause. So the zero of these shifts is unsure by about that much, and those from the blank were mostly more negative than the measured ones.", "threshold_shift_of_all_cells_V": {"mean": -0.288, "standard_error": 0.077, "cells": 128, "mean_from_the_stack_with_no_layer": -0.024}, "r2SCAN": {"vacuum_step_hafnia_less_silica_eV": -0.271, "slab_gap_eV": 4.282, "highest_filled_state_shares": {"Si": 0.0, "O": 0.96, "Hf": 0.04, "Y": 0.0, "Lu": 0.0}, "lowest_empty_state_shares": {"Si": 0.19, "O": 0.7, "Hf": 0.08, "Y": 0.03, "Lu": 0.01}, "threshold_shift_V": -1.121, "largest_force_left_eV_per_angstrom": 0.099, "dopants": {"Lu": {"effective_coordination_number": 5.64, "oxygen_bond_angstrom": 2.232, "share_of_its_oxygens_on_Si": 0.33, "share_of_its_oxygens_on_Hf": 0.67}, "Y": {"effective_coordination_number": 5.28, "oxygen_bond_angstrom": 2.267, "share_of_its_oxygens_on_Si": 0.31, "share_of_its_oxygens_on_Hf": 0.72}}, "Si_O_Si_bridges": 44, "oxygens_on_one_Si": 8, "O_O_bonds": 0}, "structure_from_the_learned_potentials": {"cell_angstrom": [10.5, 10.5, 29.0], "elements": "Si O O O O O O O O O Si Si O Si O O O O O Si O O Si Si Si O O Si O O O O O Si Si Si Si O O O Si O Si O O Si O Si O O O O O O O Si Si O O Si O Si Si O O Si O O O O O Si Hf Hf O Hf Hf O O O Hf O Hf O O O O O O O O O O O Hf Hf O O O O O O O O O O O Hf O O O Hf O Hf Hf O Hf O O Hf O Hf Hf O O Hf O O Hf O O Hf Hf O Hf O O O Hf O Hf O O Hf Y O O O Y O O O Y Y O O O Lu O Y Lu O O Y", "tags": "01001000000011111010000110011010001111010101011010101011001001100001111011121212221222222221112211222112122112121211121212221112211121211112122111111111111111111111", "positions_angstrom": [[1.001, 0.464, 6.163], [0.726, 9.163, 9.854], [0.733, 9.462, 5.536], [10.414, 1.648, 5.822], [2.757, 8.495, 11.425], [9.079, 9.995, 8.5], [3.467, 5.588, 7.375], [7.79, 6.24, 5.175], [2.524, 7.428, 5.55], [0.857, 7.606, 7.488], [3.625, 1.691, 6.627], [9.263, 5.832, 5.758], [3.859, 8.318, 16.603], [4.12, 9.355, 11.59], [6.465, 1.771, 12.587], [5.318, 10.16, 15.601], [6.907, 4.041, 11.726], [1.061, 4.887, 7.725], [0.92, 10.287, 12.174], [0.24, 6.236, 8.118], [2.949, 3.075, 7.113], [9.174, 3.035, 7.855], [0.988, 7.881, 5.886], [7.915, 5.172, 11.123], [2.456, 3.748, 11.177], [4.939, 6.402, 5.227], [7.831, 2.153, 5.797], [0.354, 1.33, 11.621], [0.115, 6.3, 9.709], [4.55, 7.909, 7.307], [5.257, 2.009, 10.164], [6.599, 3.22, 7.855], [0.977, 0.293, 7.769], [2.572, 4.368, 7.988], [4.59, 9.727, 16.996], [0.05, 10.387, 9.031], [0.271, 5.997, 11.292], [7.387, 9.013, 10.362], [10.41, 6.859, 5.165], [5.337, 8.261, 11.967], [3.802, 6.824, 6.342], [7.784, 2.343, 10.089], [9.294, 2.764, 6.231], [8.008, 4.854, 9.531], [5.089, 1.95, 5.959], [6.452, 7.78, 10.867], [2.775, 4.02, 9.571], [7.906, 3.385, 8.832], [9.713, 6.514, 15.323], [3.947, 0.714, 7.86], [4.056, 10.172, 12.954], [9.305, 6.053, 7.382], [10.298, 1.05, 10.133], [6.349, 5.993, 7.337], [1.525, 5.043, 11.617], [6.527, 2.484, 11.15], [7.565, 9.588, 8.831], [6.233, 4.165, 5.4], [3.708, 3.502, 12.126], [6.339, 5.727, 5.73], [6.504, 0.295, 8.605], [5.015, 0.71, 9.152], [1.18, 8.836, 11.368], [2.498, 0.951, 5.715], [7.126, 8.416, 7.812], [6.422, 2.822, 6.268], [9.533, 4.225, 5.505], [7.342, 6.627, 11.516], [5.628, 7.179, 9.618], [1.561, 2.372, 11.38], [4.455, 10.069, 10.181], [5.906, 7.376, 8.042], [1.862, 0.11, 18.855], [8.835, 5.551, 19.608], [8.708, 8.147, 17.217], [8.796, 7.088, 23.406], [5.376, 4.545, 19.07], [1.792, 8.342, 21.822], [0.0, 4.493, 20.209], [1.795, 0.368, 22.016], [3.544, 9.754, 22.305], [5.294, 8.342, 21.824], [9.502, 1.731, 17.035], [0.048, 5.938, 23.83], [3.544, 3.132, 23.777], [8.795, 5.616, 22.02], [0.045, 8.378, 23.778], [5.293, 3.092, 21.82], [7.041, 3.13, 23.776], [7.044, 8.381, 23.781], [3.546, 0.691, 23.83], [6.807, 7.891, 15.255], [3.659, 4.379, 20.192], [1.372, 3.798, 17.524], [3.545, 4.503, 22.305], [0.045, 9.753, 22.308], [8.4, 0.331, 18.081], [1.57, 6.36, 16.241], [0.045, 3.13, 23.775], [7.044, 0.691, 23.835], [1.795, 3.093, 21.82], [6.984, 9.846, 20.247], [2.415, 1.65, 14.77], [3.545, 5.941, 23.833], [7.325, 4.771, 14.932], [8.794, 8.343, 21.824], [5.297, 0.367, 22.016], [1.496, 7.752, 19.785], [1.598, 8.921, 14.865], [5.294, 5.617, 22.017], [0.42, 7.506, 11.933], [7.044, 9.753, 22.31], [3.527, 0.302, 17.528], [1.796, 7.088, 23.404], [5.661, 8.225, 19.698], [10.115, 7.13, 19.85], [7.892, 6.517, 16.23], [8.794, 0.366, 22.021], [9.708, 9.866, 15.509], [5.295, 1.838, 23.404], [4.643, 6.723, 18.873], [8.794, 1.839, 23.405], [5.294, 7.088, 23.406], [7.043, 5.942, 23.83], [1.248, 8.633, 17.939], [3.324, 6.428, 17.23], [7.356, 7.172, 19.608], [0.045, 0.691, 23.831], [1.796, 1.84, 23.404], [8.968, 2.878, 18.493], [4.017, 4.474, 17.372], [0.146, 4.91, 16.389], [7.043, 4.504, 22.305], [0.339, 9.783, 20.095], [0.046, 4.504, 22.305], [9.241, 5.478, 17.657], [7.151, 4.469, 20.156], [5.811, 9.348, 17.993], [5.505, 4.586, 15.782], [1.797, 5.618, 22.014], [1.818, 3.925, 19.536], [3.541, 8.382, 23.776], [8.794, 3.092, 21.822], [0.293, 8.198, 16.118], [4.78, 8.245, 14.526], [0.86, 0.92, 17.192], [2.074, 6.066, 18.913], [4.815, 2.815, 15.322], [8.835, 8.949, 19.367], [4.377, 6.134, 15.3], [9.925, 1.71, 12.869], [5.758, 2.69, 18.628], [3.0, 2.337, 16.752], [4.202, 1.852, 13.485], [6.501, 5.392, 17.38], [3.194, 9.284, 19.919], [9.959, 3.249, 15.51], [0.843, 0.292, 14.454], [9.418, 5.184, 11.778], [8.251, 2.831, 14.045], [7.581, 9.851, 16.223], [2.277, 1.998, 19.224], [7.993, 1.452, 15.62], [7.454, 1.885, 19.61]]}, "structure_after_r2SCAN": {"cell_angstrom": [10.5, 10.5, 29.0], "elements": "Si O O O O O O O O O Si Si O Si O O O O O Si O O Si Si Si O O Si O O O O O Si Si Si Si O O O Si O Si O O Si O Si O O O O O O O Si Si O O Si O Si Si O O Si O O O O O Si Hf Hf O Hf Hf O O O Hf O Hf O O O O O O O O O O O Hf Hf O O O O O O O O O O O Hf O O O Hf O Hf Hf O Hf O O Hf O Hf Hf O O Hf O O Hf O O Hf Hf O Hf O O O Hf O Hf O O Hf Y O O O Y O O O Y Y O O O Lu O Y Lu O O Y", "tags": "01001000000011111010000110011010001111010101011010101011001001100001111011121212221222222221112211222112122112121211121212221112211121211112122111111111111111111111", "positions_angstrom": [[1.001, 0.464, 6.163], [0.678, 9.167, 9.848], [0.733, 9.462, 5.536], [10.414, 1.648, 5.822], [2.716, 8.498, 11.349], [9.079, 9.995, 8.5], [3.467, 5.588, 7.375], [7.79, 6.24, 5.175], [2.524, 7.428, 5.55], [0.857, 7.606, 7.488], [3.625, 1.691, 6.627], [9.263, 5.832, 5.758], [3.789, 8.614, 16.306], [4.072, 9.364, 11.474], [6.489, 1.755, 12.518], [5.225, 10.477, 15.269], [6.931, 4.034, 11.701], [1.061, 4.887, 7.725], [0.921, 10.369, 12.092], [0.24, 6.236, 8.118], [2.949, 3.075, 7.113], [9.174, 3.035, 7.855], [0.988, 7.881, 5.886], [7.918, 5.191, 11.105], [2.504, 3.797, 11.165], [4.939, 6.402, 5.227], [7.831, 2.153, 5.797], [0.394, 1.401, 11.533], [0.111, 6.31, 9.706], [4.55, 7.909, 7.307], [5.241, 2.01, 10.127], [6.599, 3.22, 7.855], [0.977, 0.293, 7.769], [2.572, 4.368, 7.988], [4.516, 10.03, 16.669], [0.043, 10.4, 9.024], [0.28, 6.024, 11.292], [7.384, 9.01, 10.356], [10.41, 6.859, 5.165], [5.29, 8.28, 11.892], [3.802, 6.824, 6.342], [7.781, 2.334, 10.064], [9.294, 2.764, 6.231], [8.003, 4.859, 9.517], [5.089, 1.95, 5.959], [6.442, 7.783, 10.853], [2.805, 4.075, 9.56], [7.906, 3.385, 8.832], [9.643, 6.764, 14.996], [3.947, 0.714, 7.86], [4.014, 10.245, 12.782], [9.305, 6.053, 7.382], [10.323, 1.126, 10.05], [6.349, 5.993, 7.337], [1.537, 5.072, 11.618], [6.516, 2.479, 11.104], [7.565, 9.588, 8.831], [6.233, 4.165, 5.4], [3.786, 3.575, 12.07], [6.339, 5.727, 5.73], [6.504, 0.295, 8.605], [5.017, 0.711, 9.125], [1.144, 8.882, 11.371], [2.498, 0.951, 5.715], [7.126, 8.416, 7.812], [6.422, 2.822, 6.268], [9.533, 4.225, 5.505], [7.329, 6.632, 11.508], [5.635, 7.156, 9.607], [1.635, 2.404, 11.299], [4.443, 10.022, 10.066], [5.906, 7.376, 8.042], [1.8, 0.416, 18.547], [8.762, 5.871, 19.278], [8.629, 8.379, 16.94], [8.72, 7.43, 23.068], [5.31, 4.861, 18.779], [1.716, 8.684, 21.483], [-0.081, 4.816, 19.875], [1.72, 0.71, 21.678], [3.469, 10.096, 21.967], [5.219, 8.684, 21.485], [9.412, 1.997, 16.773], [-0.028, 6.28, 23.491], [3.469, 3.474, 23.438], [8.719, 5.958, 21.682], [-0.031, 8.72, 23.44], [5.217, 3.434, 21.482], [6.965, 3.472, 23.437], [6.968, 8.723, 23.443], [3.47, 1.033, 23.492], [6.779, 8.177, 14.946], [3.579, 4.698, 19.865], [1.32, 4.12, 17.213], [3.469, 4.845, 21.967], [-0.031, 10.095, 21.97], [8.326, 0.6, 17.805], [1.491, 6.639, 15.956], [-0.03, 3.472, 23.436], [6.968, 1.033, 23.496], [1.72, 3.435, 21.482], [6.895, 10.176, 19.913], [2.442, 1.901, 14.581], [3.47, 6.283, 23.494], [7.269, 5.016, 14.637], [8.718, 8.685, 21.485], [5.221, 0.709, 21.678], [1.417, 8.063, 19.468], [1.49, 9.185, 14.603], [5.218, 5.959, 21.678], [0.395, 7.537, 11.926], [6.969, 10.095, 21.972], [3.463, 0.589, 17.235], [1.721, 7.43, 23.065], [5.586, 8.55, 19.37], [10.045, 7.44, 19.516], [7.836, 6.778, 15.919], [8.718, 0.708, 21.682], [9.613, 10.131, 15.3], [5.22, 2.18, 23.065], [4.583, 7.029, 18.552], [8.719, 2.181, 23.067], [5.218, 7.43, 23.068], [6.967, 6.284, 23.492], [1.175, 8.928, 17.628], [3.255, 6.721, 16.931], [7.27, 7.493, 19.3], [-0.03, 1.033, 23.492], [1.72, 2.182, 23.065], [8.884, 3.148, 18.211], [3.961, 4.786, 17.078], [0.081, 5.169, 16.058], [6.968, 4.846, 21.967], [0.267, 10.108, 19.767], [-0.03, 4.846, 21.966], [9.188, 5.728, 17.331], [7.081, 4.797, 19.83], [5.757, 9.647, 17.64], [5.457, 4.85, 15.5], [1.722, 5.96, 21.675], [1.737, 4.251, 19.225], [3.465, 8.724, 23.437], [8.718, 3.434, 21.483], [0.209, 8.432, 15.838], [4.753, 8.454, 14.276], [0.804, 1.209, 16.837], [2.012, 6.381, 18.612], [4.828, 3.043, 15.16], [8.76, 9.251, 19.068], [4.317, 6.394, 15.004], [9.95, 1.841, 12.743], [5.669, 3.004, 18.324], [2.981, 2.66, 16.54], [4.272, 1.881, 13.445], [6.453, 5.676, 17.076], [3.131, 9.607, 19.593], [9.902, 3.472, 15.23], [0.787, 0.616, 14.397], [9.42, 5.199, 11.76], [8.212, 3.051, 13.814], [7.508, 10.116, 15.954], [2.201, 2.313, 18.886], [7.892, 1.726, 15.392], [7.345, 2.162, 19.313]]}, "run_times": ["melt and quench of 2 cells with the learned potential PET-MAD, 64 runs (164 atoms): 2,551 to 5,134 s each on 4 vCPUs (AMD EPYC, Intel Xeon).", "r²SCAN relaxation, 128 runs (164 atoms): 140 to 786 s each on 16 vCPUs (AMD EPYC, Intel Xeon).", "HSE06 single point, 4 runs (164 atoms): 558 to 772 s each on 16 vCPUs (AMD EPYC)."]}